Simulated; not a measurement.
{"formula": "Zr2MnCu", "space_group": "P4/mmm", "property": "magnetic ground state among collinear orders", "method": {"name": "r²SCAN", "program": "dft", "known_error": "On metals of V to Ni other than oxides and halides in our tests, it told rightly whether a magnet has a net moment or is an antiferromagnet in 82 of 96, made strong magnets' net moments 14% too large on average, and gave moments to 13 of 22 that have no magnetic order. Its competing phases and elements may have used any of our builds. Put on one zero, their energies agreed within 0.13 meV per atom in nine of ten, but about one magnetic run in fifty ended in another state."}, "notes": ["The moments are spins alone, and a site's is that within a sphere whose radius is about 0.4 of its atom's shortest bond.", "Moments that are too large can reverse the polarisation's sign, as they do in iron.", "In our tests r²SCAN made most magnetic metals' net moments too large, a few by over half. A weak moment can be several times too large, and even a large one may not be real."], "caution": "Some of these results are doubtful; see the notes after them.", "structure": {"cell": {"a": 3.216, "c": 7.01}, "sites": [["Zr", "2g", 0, 0, 0.2586], ["Mn", "1c", 0.5, 0.5, 0], ["Cu", "1d", 0.5, 0.5, 0.5]], "relaxed_in": "r²SCAN", "starting_structure": "a calculated one from the Alexandria database"}, "values": {"magnetic_order": "ferromagnetic", "kind_of_order_is_decided_in_this_method": true, "net_moment_μB_per_formula_unit": 1.97, "magnetisation_T": 0.32, "site_moments_μB": {"Zr": -0.48, "Mn": 3.62, "Cu": -0.04}, "spin_polarisation_at_fermi_level_percent": -19, "list_of_orders": [{"order": "parallel spins", "energy_meV_per_magnetic_atom": 0}, {"order": "spins opposed in none of the Mn–Mn pairs at 3.22 Å, none at 4.55 Å and half at 7.00 Å", "energy_meV_per_magnetic_atom": 6.0}, {"order": "spins opposed in none of the Mn–Mn pairs at 3.22 Å, none at 4.55 Å and all at 7.00 Å", "energy_meV_per_magnetic_atom": 29}, {"order": "spins opposed in half of the Mn–Mn pairs at 3.22 Å, all at 4.55 Å and all at 7.00 Å", "energy_meV_per_magnetic_atom": 292}, {"order": "spins opposed in all of the Mn–Mn pairs at 3.22 Å, none at 4.55 Å and none at 7.00 Å", "energy_meV_per_magnetic_atom": 450}]}, "ground_state": {"method": "r²SCAN", "program": "dft", "energy_above_hull_meV_per_atom": 69}, "notes_on_the_results": {"notes": ["By their coarse meshes of k-points, the list's energies can be several meV off.", "The polarisation is averaged over about 0.1 eV, and is negative since it favours the minority spin.", "The opposed moments on Zr are too small to count in the order's name, and over 0.5 μB they would make it ferrimagnetic.", "This is the lowest state found from 13 collinear starts. The list's distances and energies, per Mn, are from rougher runs with fewer k-points, on the structure relaxed from parallel spins. With the two compared states relaxed and with the full k-points, the best other state lies 11.1 meV per Mn higher. The best other state turns over less often than the simplest orders do, as with two layers up and two down, or unevenly, as with one spin in four. Against parallel spins, the lowest of the simplest lies at +34 meV per Mn with the full k-points. The list leaves out further states, from +326 up."]}}